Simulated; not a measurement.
{"material": "amorphous Si₈₈Li₁₂ oxide", "family": "silicate glasses and oxynitrides", "design": {"base": "Si", "second": "Li", "second_percent": 12, "third": null, "third_percent": 0, "fourth": null, "fourth_percent": 0, "nitrogen": 0}, "nominal_atomic_percent": {"Li": 4.26, "O": 64.54, "Si": 31.21}, "method": "The learned potential PET-MAD-S 1.6 cooled 6 melts of about 100 atoms (starting temperature 4200 to 4500 K) at 120 K/ps, with its pressure corrected to DFT's, to 45% of their starting temperature, and then to 300 K in a few ps. r²SCAN+rVV10 then relaxed each glass's atoms and volume at 0 K. Springs kept the hot anions from pairing. So fast a quench leaves more disorder than a real glass has, and the composition may really crystallise or unmix. VASP then calculated the cells in r²SCAN+rVV10 at one k-point, without spin. A cell counts as relaxed if no force is over 0.15 eV/Å. A learned potential proposes how the ions follow a strain or a field, and directions in which it slides are pinned. That can leave one cell's modulus a fifth too high. The moduli are Voigt's averages, an upper bound. Neighbours are counted within 1.32 times the cation's usual distance to its three nearest anions, and their means are over the cations. The mean bond length averages each kind of bond's median. The formation energy is from the elements' crystals and molecules, whose runs had their own cutoff and k-meshes, with no correction. The electrons' responses are plain r²SCAN's. The spectrum is of independent electrons on a finer mesh, with the empty bands raised by HSE06's shift. Tauc's line is fitted where α is 30,000 to 200,000 per cm, and no gap is given where it ends well below the cells' lowest transitions. The index is at 633 nm, from ε∞ in a finite field, with that spectrum's dispersion.", "check_against_measurements": {"summary": "Against measurements on dense films and bulk glasses of oxides and oxynitrides, this method's mean error, and its root-mean-square error in a change, were: density 1% low and 5% (45 cases); Young's modulus 18% low and 21% (29 cases); index 1% high and 3% (34 cases); dielectric constant κ 3% low and 37% (76 cases); Tauc gap 13% low and 23% (31 cases, and 1 with no value). Over amorphous materials of all sorts, they were 1% high and 2% for 50 bond lengths, and 1% high and 13% for 53 coordination numbers. No formation energy or thermal conductivity was compared.", "properties": {"density": {"bar": "met", "least_change_taken_as_resolved": "12%"}, "Young's modulus": {"bar": "missed, with an error in a change of 21% (23% among films), against a bar of 11% and 64% for predicting no change", "least_change_taken_as_resolved": "26%"}, "refractive index": {"bar": "missed, with an error in a change of 4.1% among films, against a bar of 3.5% and 19% for predicting no change", "least_change_taken_as_resolved": "7%"}, "dielectric constant κ": {"bar": "missed, with an error in a change of 37% (45% among films), against a bar of 15% and 90% for predicting no change", "least_change_taken_as_resolved": "57%"}, "Tauc gap": {"bar": "missed, with an error in a change of 23%, against a bar of 9% and 39% for predicting no change", "least_change_taken_as_resolved": "26%"}, "mean bond length": {"bar": "missed, with an error in a change of 2.7% among films, against a bar of 2% and 22% for predicting no change", "least_change_taken_as_resolved": "4%"}, "mean coordination number": {"bar": "missed, with an error in a change of 13% (15% among films), against a bar of 10% and 69% for predicting no change", "least_change_taken_as_resolved": "17%"}}}, "density_g_per_cm3": {"mean": 2.272, "standard_error": 0.044, "cells": 6}, "youngs_modulus_gpa": {"mean": 67.969, "standard_error": 5.704, "cells": 6}, "refractive_index": {"mean": 1.492, "standard_error": 0.012, "cells": 4}, "static_dielectric_constant": {"mean": 4.541, "standard_error": 0.138, "cells": 4}, "tauc_gap_ev": {"mean": 7.446, "standard_error": 0.09, "cells": 4}, "mean_coordination": {"mean": 3.92, "standard_error": 0.029, "cells": 6}, "mean_bond_length_angstrom": {"mean": 1.662, "standard_error": 0.007, "cells": 6}, "formation_energy_ev_per_atom": {"mean": -2.931, "standard_error": 0.007, "cells": 6}, "reuss_lower_bound_on_youngs_modulus_gpa": 57.259, "neighbours": {"Li": {"O": {"number": 3.269, "median_distance_angstrom": 2.03}}, "O": {"Li": {"number": 0.221, "median_distance_angstrom": 2.03}, "Si": {"number": 1.938, "median_distance_angstrom": 1.62}}, "Si": {"O": {"number": 4.011, "median_distance_angstrom": 1.62}}}, "spectrum": {"note": "Near and below the gap it includes the defect states that so fast a quench leaves.", "photon_energy_ev": [6.4, 6.9, 7.4, 7.9, 8.4, 8.9, 9.4, 9.9, 10.4], "epsilon_2": [0.016, 0.034, 0.055, 0.076, 0.161, 0.304, 0.531, 0.837, 1.104]}, "notes_on_the_results": {"remarks": ["HSE06's highest filled and lowest empty levels at Γ, which may be a defect's, lie 5.70, 6.19, 4.53, 5.48 eV apart in the cells. It puts the six levels on each side of the gap 1.08 eV further apart, on average, than r²SCAN does.", "Tauc's line is fitted to the cells' mean r²SCAN spectrum of independent electrons, raised by that much, where α is 30,000 to 200,000 cm⁻¹. α first reaches 10,000 cm⁻¹ at 7.15 eV and 100,000 cm⁻¹ at 9.15 eV.", "The cells' own indices are 1.472, 1.522, 1.497, 1.474, and those cells' mean density is 2.312 g/cm³."]}, "run_times": ["melt and quench on the learned potential PET-MAD-S 1.6 (with VASP's single points, to correct its pressure), 6 runs (99 to 102 atoms): 6,516 to 7,664 s each on 4 vCPUs (AMD EPYC, Intel Xeon).", "r²SCAN+rVV10 relaxation in VASP, 6 runs (99 to 102 atoms): 218 to 592 s each on 16 vCPUs (AMD EPYC, Intel Xeon).", "r²SCAN response to a field in VASP, 4 runs (99 atoms): 587 to 1,632 s each on 16 vCPUs (AMD EPYC, Intel Xeon).", "r²SCAN response to a field in VASP (again, by damped steps, as the Born charges had missed their sum rule), 3 runs (99 atoms): 916 to 1,562 s each on 16 vCPUs (AMD EPYC, Intel Xeon).", "r²SCAN+rVV10 force constants in VASP, 4 runs (99 atoms): 451 to 1,027 s each on 16 vCPUs (AMD EPYC, Intel Xeon).", "r²SCAN+rVV10 elastic constants in VASP, 6 runs (99 to 102 atoms): 523 to 1,128 s each on 16 vCPUs (AMD EPYC, Intel Xeon).", "HSE06 levels in VASP, 4 runs (99 atoms): 113 to 153 s each on 16 vCPUs (AMD EPYC, Intel Xeon).", "r²SCAN optical spectrum in VASP, 4 runs (99 atoms): 320 to 1,031 s each on 16 vCPUs (AMD EPYC, Intel Xeon)."]}